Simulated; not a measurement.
{"formula": "SrCuO2", "space_group": "P4/mmm", "property": "relaxed structure and formation energy", "method": {"name": "r²SCAN", "program": "dft", "known_error": "On oxides and halides in our tests, it missed measured formation enthalpies by 0.07 eV per atom and volumes by 1% on average. Its competing phases and elements may have used any of our builds. Put on one zero, their energies agreed within 0.13 meV per atom in nine of ten, but about one magnetic run in fifty ended in another state."}, "notes": ["A learned potential took the relaxation's first steps, and DFT finished it. No distortion of lower symmetry was looked for, except any that an order of spins or orbitals brings, so the crystal may be unstable against one.", "The hull is built from a list of measured and predicted phases of these elements, in the same method. Most of those were relaxed by a learned potential and then loosely by DFT, which in a few left the potential's cell as it was.", "In our tests the cohesive energies of 22 transition metals missed by 0.4 eV per atom on average, and a compound carries its elements' errors in proportion.", "The formation energy is relative to fcc Sr (ferromagnetic in r²SCAN, unlike the real metal; the moments lower that metal by about 8 meV per Sr atom), fcc Cu and O₂ molecules.", "The relaxed crystal is itself among the listed phases, one from the Materials Project.", "Its gap is called direct or indirect in the zone of the magnetic cell, which is twice as large as the crystal's primitive cell and folds its bands.", "r²SCAN can choose the wrong magnetic order, or give one to a crystal that really has none."], "caution": "Some of these results are doubtful; see the notes after them.", "structure": {"cell": {"a": 3.91, "c": 3.444}, "sites": [["Sr", "1a", 0, 0, 0], ["Cu", "1d", 0.5, 0.5, 0.5], ["O", "2e", 0, 0.5, 0.5]], "relaxed_in": "r²SCAN", "before_relaxation": {"source": "a guess, made by putting other elements into another crystal's structure, and relaxing or resizing it with learned potentials", "space_group": "C2/m", "cell": {"a": 7.649, "b": 8.11, "c": 3.404, "beta": 90.02}, "sites": [["Sr", "4e", 0.25, 0.25, 0], ["Cu", "2c", 0, 0, 0.5], ["Cu", "2d", 0, 0.5, 0.5], ["O", "4h", 0, 0.2437, 0.5], ["O", "4i", 0.2543, 0, 0.4792]]}}, "values": {"formation_energy_eV_per_atom": -1.932, "energy_above_hull_meV_per_atom": 9, "cohesive_energy_eV_per_atom": 4.77, "band_gap_eV": 0.1, "gap_is_direct": false, "least_direct_gap_eV": 0.89, "density_g_per_cm3": 5.78, "volume_Å3_per_atom": 13.16, "magnetic_order": "antiferromagnetic", "kind_of_order_is_decided_in_this_method": true, "net_moment_μB_per_formula_unit": 0.0, "dimensions_of_bonding": 3, "is_polar": false, "nearest_neighbours_Å": {"Cu–O": 1.95, "Sr–O": 2.61}, "neighbours": {"Sr": "8 O at 2.61 Å [distorted SrO₈ cube]", "Cu": "4 O at 1.95 Å [CuO₄ square]", "O": "2 Cu at 1.95 Å (180° apart) and 4 Sr at 2.61 Å"}, "shortest_distances_of_other_pairs_Å": {"Sr–Cu": 3.26, "Sr–Sr": 3.44, "Cu–Cu": 3.44}, "lowest_mixture_of_other_formulas": [{"formula": "Sr2Cu3O5", "space_group": "Cmmm", "share_of_atoms": 0.625, "formation_energy_eV_per_atom": -1.699, "structure_is_from": "the Materials Project"}, {"formula": "Sr2CuO3", "space_group": "Immm", "share_of_atoms": 0.375, "formation_energy_eV_per_atom": -2.317, "structure_is_from": "the Materials Project"}], "energy_above_that_mixture_meV_per_atom": -1}, "measured": ["Measured on SrCuO2 (Cmcm): band gap 1.42 eV (single crystal, 300 K, polarized absorption).", "Measured on SrCuO2 (Cmcm): density 5.32 g/cm³ (single crystal, X-ray density).", "Measured on SrCuO2 (phase not stated): optical gap 1.8 eV.", "Measured on SrCuO2 (Cmcm): optical gap 1.42 eV (roughly, for light polarised along the Cu–O chains, at 300 K, by optical absorption and photoreflectance, on a single crystal).", "Measured on SrCuO2 (phase not stated): optical gap 1.8 eV (charge-transfer gap)."], "notes_on_the_results": {"notes": ["The crystal's relaxation began in space group C2/m with 8 atoms in the primitive cell, and ended within 0.03 Å of the higher symmetry of space group P4/mmm.", "Through its 8 O, Sr shares faces with 2 Sr, edges with 4 Sr and 8 Cu, and corners with 8 Sr. Through its 4 O, Cu shares edges with 8 Sr, and corners with 4 Cu (Cu–O–Cu 180°).", "The crystal lies 9 meV per atom above another structure of this formula, one from the Materials Project in space group Cmcm. That structure has a formation energy of −1.941 eV per atom and 14.3 Å³ per atom, and is listed with 8 atoms in its primitive cell. On its own mesh of k-points, that structure's gap is 1.2 eV in r²SCAN (a full calculation may find another magnetic order, and a gap that differs by about 1 eV). The Materials Project or the COD lists a sample in that space group.", "Without a U, the gap in r²SCAN of a compound with moments on an open d shell can be several times too narrow."]}, "run_times": {"relaxation_and_ground_state": ["The learned potential PET-MAD, first guess at the structure, which DFT may not use (8 atoms): 15 s on 4 vCPUs (AMD EPYC).", "r²SCAN single point (8 atoms, 80 k-points, spin-polarised): 1.8 min on 4 vCPUs (AMD EPYC).", "r²SCAN relaxation, 5 runs: from 11 s (8 atoms, 350 k-points, 7 steps) to 29 s (8 atoms, 900 k-points, spin-polarised, 2 steps) on 16 vCPUs (AMD EPYC), summing to 1.7 min.", "r²SCAN single point, 11 runs: from 7 s (8 atoms, 168 k-points, light settings) to 26 s (16 atoms, 80 k-points, spin-polarised, light settings) on 4 vCPUs (AMD EPYC), summing to 2.8 min.", "r²SCAN single point, 4 runs (spin-polarised): from 13 s (16 atoms, 90 k-points, light settings) to 14 s (16 atoms, 500 k-points) on 16 vCPUs (AMD EPYC), summing to 55 s.", "r²SCAN single point with band energies (8 atoms, 7×7×7 k-mesh, bands at 108 k-points, spin-polarised): 9 s on 16 vCPUs (AMD EPYC).", "r²SCAN single point with band energies (8 atoms, 7×7×7 k-mesh, bands at 19 k-points, spin-polarised): 10 s on 4 vCPUs (AMD EPYC).", "Together these used 64 vCPU-minutes."]}}